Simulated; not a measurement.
{"formula": "RbKNiH6", "space_group": "P3m1", "property": "band gap", "method": {"name": "HSE06, without phonons or spin–orbit coupling, but for the values that name the coupling", "program": "dft", "known_error": "In our tests on eight compounds of Cr, Fe, Co or Ni without moments, HSE06's gap was always wider than the measured one, by 0.5 to 2.3 eV, about as much as it lay above plain r²SCAN's."}, "caution": "The crystal's structure or ground state is in some doubt; see the notes after the results.", "structure": {"cell": {"a": 5.408, "c": 4.835}, "sites": [["Rb", "1a", 0, 0, 0], ["K", "1b", "1/3", "2/3", 0.4311], ["Ni", "1c", "2/3", "1/3", 0.6712], ["H", "3d", 0.5366, 0.4634, 0.8513], ["H", "3d", 0.7983, 0.2017, 0.4938]], "relaxed_in": "r²SCAN+rVV10", "starting_structure": "a calculated one from the Alexandria database"}, "values": {"band_gap_eV": 4.29, "gap_type": "indirect", "valence_top_at": "K", "conduction_bottom_at": "M", "least_direct_gap_eV": 4.36, "least_direct_gap_at": "M", "band_gap_with_spin_orbit_eV": 4.28}, "ground_state": {"method": "r²SCAN+rVV10", "program": "dft", "energy_above_hull_meV_per_atom": 46, "band_gap_eV": 3.57, "magnetic_order": "none"}, "notes_on_the_results": {"notes": ["The gap with spin–orbit coupling is HSE06's, less the 0.01 eV that the coupling takes from the gap in r²SCAN on this structure.", "The remaining notes are on the crystal's structure and ground state.", "The crystal's strongest bonds, judged by their lengths, formed layers before its relaxation, and now form a three-dimensional network."]}, "run_times": {"this_property": ["HSE06 single point with band energies (9 atoms, 48 k-points, bands at 1 k-point): 10 s on 16 vCPUs (Intel Xeon).", "r²SCAN single point, 2 runs (9 atoms): 8 s (5×5×5 k-mesh) and 17 s (384 k-points) on 4 vCPUs (Intel Xeon).", "r²SCAN single point with band energies, 2 runs (9 atoms, 5×5×5 k-mesh): 16 s (bands at 75 k-points) and 16 s (bands at 39 k-points) on 4 vCPUs (Intel Xeon).", "r²SCAN+SOC single point with band energies (9 atoms, 5×5×5 k-mesh, with a search for the band edges over many further k-points): 10 s on 16 vCPUs (Intel Xeon).", "Together these used 9.1 vCPU-minutes.", "Of these, the runs added for a study of the band edges with spin–orbit coupling (methods run: r²SCAN, r²SCAN+SOC) used 6.5 vCPU-minutes.", "A calculation may also rest on runs that weren't added for it."]}}